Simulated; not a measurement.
{"formula": "Pb2FeIrO8", "space_group": "Cmmm", "property": "Mössbauer parameters", "of": {"nucleus": "193Ir"}, "method": {"name": "r²SCAN", "program": "dft", "known_error": "These runs use the DFT code's usual PAW data, as the ground state did."}, "notes": ["The hyperfine field rests on the calculated magnetic order, leaves out its orbital and dipolar parts, which can be as large, and isn't given as a value. It has hardly been tested at this nucleus, and may be several times off.", "Spin–orbit coupling is left out, which can move the gradients at and beside Pb and Ir. In our tests it moved some heavy elements' by next to nothing, and Bi's in Bi₂Se₃ by over half.", "The gradients are those of the magnetic state, whose order, uneven filling of the orbitals or slight distortion can give a site a gradient or an asymmetry that the structure's symmetry forbids.", "The gradient at Ir depends on how its open d shell is filled, which spin–orbit coupling, left out here, can change. In our tests on four salts of Fe with nearly degenerate d orbitals, the splittings were mostly 1.6 to 3 times too large.", "The remaining notes are on the crystal's structure and ground state.", "Without a U, r²SCAN can turn an insulating oxide or halide with moments into a metal.", "The magnetic orders were compared without spin–orbit coupling, which is strong on Ir, and can change which is lowest.", "r²SCAN can give a metal moments that are too large, or that the real one lacks, and can choose the wrong order."], "caution": "The crystal's structure or ground state is in some doubt; see the notes after the results.", "structure": {"cell": {"a": 6.69, "b": 6.76, "c": 6.555}, "sites": [["Pb", "4k", 0, 0, 0.2463], ["Fe", "2b", 0.5, 0, 0], ["Ir", "2c", 0.5, 0, 0.5], ["O", "4g", 0.2119, 0, 0], ["O", "4h", 0.2125, 0, 0.5], ["O", "8n", 0, 0.3218, 0.2595]], "relaxed_in": "r²SCAN", "starting_structure": "a calculated one from the Alexandria database"}, "values": {"sites": {"Ir": {"isomer_shift_mm_per_s": -0.12, "quadrupole_splitting_mm_per_s": 3.21, "Vzz_1e21_V_per_m2": 20.4, "asymmetry": 0.35, "Vzz_axis": "along a (towards a neighbouring O)", "contact_hyperfine_field_T": null}}}, "ground_state": {"method": "r²SCAN", "program": "dft", "energy_above_hull_meV_per_atom": 96, "magnetic_order": "antiferromagnetic"}, "notes_on_the_results": {"notes": ["The parameters are for atoms at rest. Velocities are for the γ ray of 73 keV. The splitting has the sign of eQVzz, for the ground level's tabulated quadrupole moment Q of +751 mb (Stone, IAEA, INDC(NDS)-0833, 2021).", "At Ir the calculation gives a contact hyperfine field of size 57.2 T.", "By Löwdin's projections in the DFT code, Ir's d orbitals hold 6.72 electrons, and dxy + dx²−y² − (dxz + dyz)/2 − dz² is +0.43, with z along the axis of Vzz. These counts move charge from anions to cations, so they compare only between sites with like neighbours, and to about 0.03 electron. A positive imbalance makes Vzz more positive, but uneven p orbitals, which aren't counted, often outweigh it.", "The isomer shift is against Ir metal, from the density at the nucleus by a straight line that is fitted to the measured shifts of 7 sites. So few sites make the known error itself unsure, and five of them are complex ions, which we calculated in salts of our own choice.", "The remaining notes are on the crystal's structure and ground state.", "In its magnetic order, a distortion shifts atoms by up to 0.01 Å, which is averaged out in the structure that is given.", "We don't give the band gap with spin–orbit coupling, which is in doubt."]}, "run_times": {"this_property": ["r²SCAN single point with electric field gradients (24 atoms, 630 k-points, spin-polarised): 2.8 min on 16 vCPUs (Intel Xeon).", "r²SCAN single point with electric field gradients on a coarser k-mesh as a check (24 atoms, 324 k-points, spin-polarised): 58 s on 16 vCPUs (Intel Xeon).", "r²SCAN single point (24 atoms, 324 k-points, spin-polarised): 1.8 min on 16 vCPUs (Intel Xeon).", "Together these used 88 vCPU-minutes."]}}